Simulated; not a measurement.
{"formula": "NbIr3", "space_group": "Pm-3m", "property": "vacancy", "of": {"defect": "Ir vacancy", "charge": 0}, "method": {"name": "r²SCAN supercell, relaxed in a fixed cell", "program": "dft", "known_error": "In 25 pure metals the vacancy's energy was 0.3 eV from the measured one on average and up to 1.1 eV off; no alloy or metallic compound was checked, and of magnetic compounds only two oxides, whose O vacancies were 0.3 and 0.9 eV too high."}, "notes": ["It is in a supercell of 48 atoms that repeats every 9.6 Å.", "In the compound the chemical potential of Ir is at most its element's, and wherever it is lower, the vacancy costs less by as much.", "The values leave out spin–orbit coupling.", "The remaining notes are on the crystal's structure and ground state.", "A real form can lie above another if it is made at high pressure or temperature. DFT can also misrank two forms, as r²SCAN puts rutile above anatase, and hcp Co above bcc."], "caution": "The crystal's structure or ground state is in some doubt; see the notes after the results.", "values": {"formation_energy_with_its_atom_put_in_its_element_eV": 3.13, "the_same_with_no_atom_moved_eV": 3.28, "element_as": "fcc Ir (space group Fm-3m)", "change_of_net_moment_muB": 0.0}, "structure": {"cell": {"a": 3.899}, "sites": [["Nb", "1a", 0, 0, 0], ["Ir", "3c", 0, 0.5, 0.5]], "relaxed_in": "r²SCAN", "starting_structure": "a measured one from the Crystallography Open Database"}, "ground_state": {"method": "r²SCAN", "program": "dft", "energy_above_hull_meV_per_atom": 9, "magnetic_order": "none"}, "notes_on_the_results": {"notes": ["Relaxing moves the nearest atoms: 4 Nb by 0.08 Å inwards on average; 8 Ir by 0.01 Å outwards on average.", "A learned potential (PET-OMat) gave DFT its first guess, and found no other low minimum by pushing the atoms around this vacancy.", "The remaining notes are on the crystal's structure and ground state.", "The crystal lies 9 meV per atom above another structure of this formula, one built by analogy with a form of NbRh₃, in space group P6_3/mmc."]}, "run_times": {"this_property": ["The learned potential PET-OMat, relaxations of a supercell with a vacancy (47 atoms, 1 defect position): 24 s on 16 vCPUs (AMD EPYC).", "r²SCAN relaxation in a fixed cell, 2 runs (3×3×3 k-mesh, 4 steps): 35 s (47 atoms) and 38 s (48 atoms) on 16 vCPUs (AMD EPYC).", "r²SCAN single point, 4 runs (47 atoms): from 30 s (3×3×3 k-mesh) to 1.9 min (6×6×6 k-mesh) on 16 vCPUs (AMD EPYC), summing to 4.2 min.", "r²SCAN single point, 2 runs (4 atoms): 8 s (324 k-points) and 26 s (2,592 k-points) on 4 vCPUs (AMD EPYC).", "Together these used 96 vCPU-minutes.", "Its runs, timed or not, include those on the perfect crystal, but not any shared ones behind its element's energy."]}}